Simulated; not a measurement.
{"formula": "Mn2Ni4Zn2C", "space_group": "I4/mmm", "property": "magnetic ground state among collinear orders", "method": {"name": "r²SCAN", "program": "dft", "known_error": "On metals of V to Ni other than oxides and halides in our tests, it told rightly whether a magnet has a net moment or is an antiferromagnet in 82 of 96, made strong magnets' net moments 14% too large on average, and gave moments to 13 of 22 that have no magnetic order. Its competing phases and elements may have used any of our builds. Put on one zero, their energies agreed within 0.13 meV per atom in nine of ten, but about one magnetic run in fifty ended in another state."}, "notes": ["The moments are spins alone, and a site's is that within a sphere whose radius is about 0.4 of its atom's shortest bond.", "Plain r²SCAN's moments in the antiferromagnetic metals that we tested were about right where the measured ones are large, but 1 to 2 μB too high where those are about 2 μB or less. Plain r²SCAN also gives moments, small or large, to many metals that have no magnetic order."], "caution": "Some of these results are doubtful; see the notes after them.", "structure": {"cell": {"a": 5.366, "c": 7.08}, "sites": [["Mn", "4e", 0, 0, 0.2769], ["Ni", "8h", 0.2501, 0.2501, 0], ["Zn", "4d", 0, 0.5, 0.25], ["C", "2a", 0, 0, 0]], "relaxed_in": "r²SCAN", "starting_structure": "a calculated one from the Alexandria database"}, "values": {"magnetic_order": "antiferromagnetic", "kind_of_order_is_decided_in_this_method": true, "net_moment_μB_per_formula_unit": 0.0, "site_moments_μB": {"Mn": [3.02, -3.02], "Ni": [0.53, -0.53], "C": [0.18, -0.18]}, "list_of_orders": [{"order": "the ground state's order (spins opposed in none of the Mn–Mn pairs at 3.21 Å, all at 3.80 Å and none at 3.96 Å)", "energy_meV_per_magnetic_atom": -41}, {"order": "spins opposed in none of the Mn–Mn pairs at 3.21 Å, half at 3.80 Å and none at 3.96 Å", "energy_meV_per_magnetic_atom": -18.1}, {"order": "parallel spins", "energy_meV_per_magnetic_atom": 0}, {"order": "spins opposed in none of the Mn–Mn pairs at 3.21 Å, half at 3.80 Å and all at 3.96 Å", "energy_meV_per_magnetic_atom": 9.3}, {"order": "spins opposed in all of the Mn–Mn pairs at 3.21 Å, half at 3.80 Å and none at 3.96 Å", "energy_meV_per_magnetic_atom": 31}]}, "ground_state": {"method": "r²SCAN", "program": "dft", "energy_above_hull_meV_per_atom": 83}, "notes_on_the_results": {"notes": ["By their coarse meshes of k-points, the list's energies can be several meV off.", "Spins are parallel out to 2.68 Å, and opposed in all of the Mn–Ni pairs at 2.73 Å and in none of the Mn–Mn pairs at 3.16 Å.", "This is the lowest state found from nine collinear starts. The list's distances and energies, per Mn or Ni atom, are from rougher runs with fewer k-points, on the structure relaxed from parallel spins. With the two compared states relaxed and with the full k-points, this state lies 42 meV per Mn or Ni atom below parallel spins. The list leaves out further states, from +44 up."]}}